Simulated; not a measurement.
{"material": "BaPd", "space_group": "Cmcm (63)", "method": "Plane-wave PAW DFT in our DFT code, on a perfect, fully ordered crystal, which may really be disordered, or stable only at another pressure or temperature. The main method, r²SCAN, relaxed it at 0 K within its space group, and searched its primitive cell for a lower electronic or magnetic state. Its Fermi surface is in r²SCAN, PBEsol, LAK (the meta-GGA of Lebeda, Aschebrock and Kümmel), HSE06 and r²SCAN with spin–orbit coupling, all from that structure and any moments, with no further search. Spin–orbit coupling is left out unless it's named. The interpolated bands were cut into sheets at a row of energies, for a thermal mean at 295 K, and Chambers's formula was summed over the electrons' semiclassical orbits on them, without magnetic breakdown. Except in any section on phonons, the scattering isn't calculated. Every state is assumed to have either the same mean free path λ or the same relaxation time, whose size then cancels from the weak-field Hall coefficient.", "definitions": "The Hall tensor R is that of E = (R B) × J, and is negative for electrons. Its mean is a third of its trace. The Hall density is 1/|eR|, from that mean, and counts the carriers only for a single round pocket. ρλ is the resistivity times an equal path, and its mean is that of the mean conductivity. The Hall mobility is the size of the mean R over the mean resistivity, so in an anisotropic metal it mixes directions. It's left out where the anisotropy is extreme, or puts it above the mobility for every choice of axes. The ballistic conductance is per area of the named plane. x lies along a, y in the plane of a and b, and z at right angles to both.", "tests": "Our tests, as shares of a Hall tensor's largest component (or of 0.5e-10 m³/C, if that is more), for assumed scattering: in the main method, finer meshes and sheets moved about 4,000 metals' tensors at 0 K by a median 0.3%, about one in 100 by over 10%, and the worst by 56%. Our own sum over the triangles stands in for the orbits where the usual sheets failed, where ρλ differs over tenfold between directions, or where the tensors at 0 and 295 K lie very far apart. In PBEsol, VASP with BoltzTraP2 repeated 131 cells of up to 8 atoms within a median 2.5% for equal paths and 5% for equal times, though a tenth were over about 20% off, and the worst 73%. The finer settings moved the mean transverse magnetoresistance at 100 T nm by a median 0.3% of itself and up to 20%, where it's over 0.001%. HSE06's k-mesh is twice as coarse as the others', and neither it nor the phonons' meshes were tested.", "lab_check": "Our Hall coefficients missed their lab check, which was fixed beforehand for equal paths. In 15 nonmagnetic compounds at room temperature, two of them silicides and none an aluminide, the main method's differed from the measured ones by a median 59%, with one sign wrong, and 5 of 14 elements' signs were wrong too. For equal times the compounds' differed by 57%, with no sign wrong. With the phonons' own scattering they differed by 39%, with no sign wrong, in the 14 that gave a value. Most of the measurements are of films or were read off figures, and three doubtful ones were left out. Other studies of three of our worst misses, which we looked for only afterwards, differ from those used by up to tenfold and lie nearer to ours, so these figures may overstate our errors up to twofold.", "series": ["The Ba–Pd system: Hall coefficients", "Crystals in Cmcm with 2 Pd and 2 X in the primitive cell: Hall coefficients", "Crystals in Cmcm with 2 Ba and 2 X in the primitive cell: Hall coefficients"], "doubts": ["Some of these results are doubtful; see the notes after them."], "with_the_phonons'_scattering": {"method": "The linearised Boltzmann equation was solved at 295 K, at each functional's own 0 K lattice and without spin–orbit coupling, with harmonic phonons and their couplings from density-functional perturbation theory. It leaves out thermal expansion, anharmonicity, defects and all other scattering. The mean free path is ρλ over the resistivity, averaged over three axes.", "doubts": ["Some of these results are doubtful; see the notes after them."], "by_method": {"r²SCAN": {"Hall_coefficient_1e-10_m3_C": {"field along a": 87.6, "field along b": -8.09, "field along c": -33.6, "mean": 15.3}, "resistivity_uohm_cm": {"along a": 52.6, "along b": 46.3, "along c": 24.1, "mean": 36.6}, "mean_free_path_nm": 25.5, "Hall_mobility_cm2_V_s": 42.0, "cell_lengths_A": [4.426, 11.837, 4.676]}, "PBEsol": {"Hall_coefficient_1e-10_m3_C": {"field along a": 32.5, "field along b": 40.2, "field along c": -23.2, "mean": 16.5}, "resistivity_uohm_cm": {"along a": 43.9, "along b": 39.2, "along c": 17.7, "mean": 28.7}, "mean_free_path_nm": 21.3, "Hall_mobility_cm2_V_s": 58.0, "cell_lengths_A": [4.358, 11.586, 4.579]}, "RPBE": {"Hall_coefficient_1e-10_m3_C": {"field along a": 56.1, "field along b": -128.0, "field along c": -269.0, "mean": -114.0}, "resistivity_uohm_cm": {"along a": 65.9, "along b": 54.5, "along c": 26.7, "mean": 42.3}, "mean_free_path_nm": 24.3, "Hall_mobility_cm2_V_s": 270.0, "cell_lengths_A": [4.512, 12.167, 4.803]}}, "the_resistivity's_lab_check": "This method missed its lab check. At room temperature the main method differed from the measured phonon-limited resistivities of 10 compounds by a factor of 1.6 on average (7 too low). Studies of one compound can differ by 70%. It differed from 16 less certain values, most of which include defects' resistance, by a factor of 1.9 on average (15 too low).", "notes_on_the_results": {"doubts": ["In r²SCAN and RPBE the resistivity hadn't converged with the scattering's mesh.", "With the phonons' scattering, the methods disagree on the mean Hall coefficient's sign."]}}, "Hall_coefficient_at_295_K_for_assumed_scattering_1e-10_m3_C": {"r²SCAN": {"equal_mean_free_paths": {"field along a": 18.0, "field along b": 83.9, "field along c": -51.5, "mean": 16.8}, "equal_relaxation_times": {"field along a": 41.1, "field along b": 39.0, "field along c": -46.5, "mean": 11.2}}, "PBEsol": {"equal_mean_free_paths": {"field along a": -2.92, "field along b": 47.6, "field along c": -73.0, "mean": -9.45}, "equal_relaxation_times": {"field along a": 20.5, "field along b": 13.2, "field along c": -75.0, "mean": -13.8}}, "LAK": {"equal_mean_free_paths": {"field along a": 29.8, "field along b": 101.0, "field along c": -47.3, "mean": 27.9}, "equal_relaxation_times": {"field along a": 50.0, "field along b": 60.0, "field along c": -44.7, "mean": 21.8}}, "HSE06": {"equal_mean_free_paths": {"field along a": 11.9, "field along b": 66.7, "field along c": -124.0, "mean": -15.1}, "equal_relaxation_times": {"field along a": 44.3, "field along b": 11.3, "field along c": -121.0, "mean": -22.0}}, "r²SCAN with spin–orbit coupling": {"equal_mean_free_paths": {"field along a": 15.2, "field along b": 102.0, "field along c": -67.5, "mean": 16.5}, "equal_relaxation_times": {"field along a": 12.9, "field along b": 35.4, "field along c": -99.0, "mean": -16.9}}}, "its_mean_for_equal_paths": {"sign": "The methods disagree on its sign.", "range_across_methods_1e-10_m3_C": 43.0, "as_percent_of_their_mean_size": 250.0, "equal_times_give_the_opposite_sign_in": ["r²SCAN with spin–orbit coupling"]}, "by_band_in_r²SCAN_for_equal_paths": {"about": "The bands near the Fermi level, upwards in energy, but for those with next to no part. Two that a screw axis sticks together on a face of the zone count as one.", "bands": [{"percent_of_the_conductivity": 57.0, "part_of_the_mean_Hall_coefficient_1e-10_m3_C": 109.0}, {"percent_of_the_conductivity": 43.0, "part_of_the_mean_Hall_coefficient_1e-10_m3_C": -91.9}]}, "magnetoresistance": {"about": "The rise of the resistivity in a field, in % and to no finer than 0.001, for equal paths. It depends only on the field times the path. A mean is over fields and currents along x, y and z. These values have no lab check.", "transverse_mean": {"r²SCAN": {"100 T nm": 7.0, "1000 T nm": 160.0}, "PBEsol": {"100 T nm": 5.8, "1000 T nm": 120.0}, "LAK": {"100 T nm": 7.3, "1000 T nm": 170.0}, "HSE06": {"100 T nm": 8.8, "1000 T nm": 180.0}, "r²SCAN with spin–orbit coupling": {"100 T nm": 5.8, "1000 T nm": 150.0}}, "longitudinal_mean": {"r²SCAN": {"100 T nm": 2.4, "1000 T nm": 25.0}, "PBEsol": {"100 T nm": 2.1, "1000 T nm": 25.0}, "LAK": {"100 T nm": 2.5, "1000 T nm": 26.0}, "HSE06": {"100 T nm": 3.3, "1000 T nm": 33.0}, "r²SCAN with spin–orbit coupling": {"100 T nm": 1.5, "1000 T nm": 21.0}}, "in_r²SCAN_at_100_T_nm": {"field along x": {"current along x": 3.9, "current along y": 6.3, "current along z": 7.4}, "field along y": {"current along x": 8.4, "current along y": 2.3, "current along z": 8.4}, "field along z": {"current along x": 6.4, "current along y": 5.2, "current along z": 1.1}}}, "Fermi_surface": {"r²SCAN": {"rho_lambda_1e-16_ohm_m2": {"along a": 130.0, "along b": 120.0, "along c": 62.4, "mean": 93.5}, "mean_speed_1e5_m_s": 5.06, "ballistic_conductance_1e15_S_m2": {"(001)": 0.0974, "(100)": 0.0603, "(010)": 0.064, "(110)": 0.0615, "(101)": 0.0871, "(011)": 0.0974, "(111)": 0.0867}}, "PBEsol": {"rho_lambda_1e-16_ohm_m2": {"along a": 111.0, "along b": 101.0, "along c": 47.5, "mean": 75.1}, "mean_speed_1e5_m_s": 4.98, "ballistic_conductance_1e15_S_m2": {"(001)": 0.127, "(100)": 0.0712, "(010)": 0.0747, "(110)": 0.0732, "(101)": 0.11, "(011)": 0.125, "(111)": 0.109}}, "LAK": {"rho_lambda_1e-16_ohm_m2": {"along a": 132.0, "along b": 120.0, "along c": 67.6, "mean": 97.9}, "mean_speed_1e5_m_s": 5.08, "ballistic_conductance_1e15_S_m2": {"(001)": 0.0906, "(100)": 0.0589, "(010)": 0.0634, "(110)": 0.06, "(101)": 0.0826, "(011)": 0.0912, "(111)": 0.0823}}, "HSE06": {"rho_lambda_1e-16_ohm_m2": {"along a": 157.0, "along b": 132.0, "along c": 63.6, "mean": 101.0}, "mean_speed_1e5_m_s": 5.69, "ballistic_conductance_1e15_S_m2": {"(001)": 0.0944, "(100)": 0.0514, "(010)": 0.0592, "(110)": 0.0534, "(101)": 0.0813, "(011)": 0.0934, "(111)": 0.0806}}, "r²SCAN with spin–orbit coupling": {"rho_lambda_1e-16_ohm_m2": {"along a": 148.0, "along b": 129.0, "along c": 68.4, "mean": 103.0}, "mean_speed_1e5_m_s": 4.73, "ballistic_conductance_1e15_S_m2": {"(001)": 0.0885, "(100)": 0.0535, "(010)": 0.0584, "(110)": 0.0549, "(101)": 0.0788, "(011)": 0.0887, "(111)": 0.0785}}}, "at_0_K": {"Hall_coefficient_1e-10_m3_C": {"r²SCAN": {"equal_mean_free_paths": {"field along a": 23.5, "field along b": 106.0, "field along c": -48.6, "mean": 27.1}, "equal_relaxation_times": {"field along a": 59.1, "field along b": 50.6, "field along c": -38.2, "mean": 23.9}}, "PBEsol": {"equal_mean_free_paths": {"field along a": -0.98, "field along b": 45.8, "field along c": -64.6, "mean": -6.58}, "equal_relaxation_times": {"field along a": 27.1, "field along b": 7.45, "field along c": -61.3, "mean": -8.91}}, "LAK": {"equal_mean_free_paths": {"field along a": 40.8, "field along b": 158.0, "field along c": -40.0, "mean": 52.9}, "equal_relaxation_times": {"field along a": 71.8, "field along b": 106.0, "field along c": -32.9, "mean": 48.5}}, "HSE06": {"equal_mean_free_paths": {"field along a": 15.4, "field along b": 76.1, "field along c": -95.6, "mean": -1.36}, "equal_relaxation_times": {"field along a": 61.4, "field along b": -0.322, "field along c": -77.0, "mean": -5.33}}, "r²SCAN with spin–orbit coupling": {"equal_mean_free_paths": {"field along a": 19.4, "field along b": 136.0, "field along c": -58.6, "mean": 32.1}, "equal_relaxation_times": {"field along a": 25.0, "field along b": 46.2, "field along c": -89.2, "mean": -5.97}}}, "largest_change_of_a_component_with_finer_meshes_and_sheets_in_r²SCAN": {"equal_mean_free_paths": {"1e-10_m3_C": 0.29, "percent_of_the_largest_component": 0.3}, "equal_relaxation_times": {"1e-10_m3_C": 0.058, "percent_of_the_largest_component": 0.1}}}, "copper_calculated_likewise": {"Hall_coefficient_at_295_K_1e-10_m3_C": {"with_the_phonons'_scattering": {"r²SCAN": -0.399, "PBEsol": -0.389, "RPBE": -0.477}, "equal_mean_free_paths": {"r²SCAN": -0.357, "PBEsol": -0.358, "LAK": -0.35, "HSE06": -0.375}, "equal_relaxation_times": {"r²SCAN": -0.452, "PBEsol": -0.453, "LAK": -0.444, "HSE06": -0.472}}, "transverse_magnetoresistance_at_100_T_nm_percent": {"r²SCAN": 0.027, "PBEsol": 0.027, "LAK": 0.027, "HSE06": 0.028}}, "structure_in_r²SCAN": {"conventional_cell": {"lengths_A": [4.4265, 11.837, 4.6759], "angles_deg": [90.0, 90.0, 90.0]}, "primitive_vectors_A": [[2.2132, -5.9185, 0.0], [2.2132, 5.9185, 0.0], [0.0, 0.0, 4.6759]], "fractional_sites": [["Ba", 0.8624, 0.1376, 0.25], ["Ba", 0.1376, 0.8624, 0.75], ["Pd", 0.569, 0.431, 0.25], ["Pd", 0.431, 0.569, 0.75]]}, "notes_on_the_results": {"doubts": ["In HSE06 the program found a gap on its coarse mesh, and warned that it may be false.", "The mean Hall coefficient's sign depends on the scattering: r²SCAN's for equal paths is the opposite of that for the phonons' own scattering in RPBE, and so may be wrong.", "In r²SCAN its bands' parts of the mean Hall coefficient for equal paths nearly cancel, so unequal scattering could change even its sign.", "In r²SCAN its ρλ differs 2.1-fold between directions, so a polycrystal's Hall coefficient can lie far from this mean."]}, "run_times": ["r²SCAN relaxation of the crystal, with a search for lower electronic states, in our DFT code (4 atoms): 164 s on 32 vCPUs (AMD EPYC 9755).", "r²SCAN Fermi sheets at 295 K, with their orbits in a magnetic field, in our DFT code (4 atoms): 329 s on 16 vCPUs (Intel Xeon).", "r²SCAN Fermi sheets at 0 K, with their orbits in a magnetic field, in our DFT code, 2 runs (4 atoms): 23 to 41 s each on 16 vCPUs (AMD EPYC).", "PBEsol Fermi sheets at 295 K, with their orbits in a magnetic field, in our DFT code (4 atoms): 66 s on 16 vCPUs (AMD EPYC).", "PBEsol Fermi sheets at 0 K, with their orbits in a magnetic field, in our DFT code (4 atoms): 19 s on 16 vCPUs (AMD EPYC).", "LAK Fermi sheets at 295 K, with their orbits in a magnetic field, in our DFT code (4 atoms): 143 s on 16 vCPUs (AMD EPYC).", "LAK Fermi sheets at 0 K, with their orbits in a magnetic field, in our DFT code (4 atoms): 60 s on 16 vCPUs (Intel Xeon).", "HSE06 Fermi sheets at 295 K, with their orbits in a magnetic field, in our DFT code (4 atoms): 222 s on 16 vCPUs (Intel Xeon).", "HSE06 Fermi sheets at 0 K, with their orbits in a magnetic field, in our DFT code (4 atoms): 114 s on 16 vCPUs (Intel Xeon).", "r²SCAN with spin–orbit coupling Fermi sheets at 295 K, with their orbits in a magnetic field, in our DFT code (4 atoms): 69 s on 16 vCPUs (AMD EPYC).", "r²SCAN with spin–orbit coupling Fermi sheets at 0 K, with their orbits in a magnetic field, in our DFT code (4 atoms): 65 s on 16 vCPUs (Intel Xeon).", "r²SCAN phonons and their Hall coefficient, in our DFT code (4 atoms): 6,540 s on 32 vCPUs (Intel Xeon).", "PBEsol relaxation of the crystal, with a search for lower electronic states, in our DFT code (4 atoms): 114 s on 32 vCPUs (Intel Xeon).", "PBEsol phonons and their Hall coefficient, in our DFT code (4 atoms): 2,155 s on 32 vCPUs (AMD EPYC).", "RPBE relaxation of the crystal, with a search for lower electronic states, in our DFT code (4 atoms): 150 s on 32 vCPUs (AMD EPYC 9755).", "RPBE phonons and their Hall coefficient, in our DFT code (4 atoms): 3,904 s on 32 vCPUs (Intel Xeon)."]}